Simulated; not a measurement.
{"formula": "Ta5Tc3", "space_group": "P4/mmm", "property": "optical response and colour of a metal", "method": {"name": "r²SCAN", "program": "our DFT code", "known_error": "In our tests on 21 metals, its reflectance near 633 nm missed the measured one by 4 percentage points in the median, but by 19 to 28 in copper, TiN and AuAl₂, and in an earlier test by 38 in VN."}, "notes": ["The spectrum is that of independent particles, without local fields or spin–orbit coupling. The free electrons' damping isn't calculated, but taken as 0.1 eV. The transitions between bands are smeared by 0.1 eV, and their lifetimes, which would smooth peaks and dips, are left out.", "A reflectance is a flat surface's at normal incidence, and the colour is that of its mirror reflection in daylight. They and ε are means over polarisations. The film is free-standing and has that mean ε, and the sunlight is AM1.5G. The sphere is far smaller than the wavelength, and a value for a range is a mean over photon energy.", "The lowest plasmon is taken as the first energy at which ε₁ rises through zero with an ε₂ under 2, or under 5 if that zero is sharp. The strongest peak of energy loss can lie far higher. Over 8 eV ε₁ often grazes zero, so the plasmon can be many eV wide, and another zero could have counted. Its energy hasn't been tested against measurement."], "values": {"unscreened_plasma_energy_of_free_electrons_eV": 5.27, "least_unscreened_plasma_energy_over_polarisations_eV": 4.18, "polarisation_of_plasmon_and_onset": "across c", "lowest_plasmon_eV": 15.35, "interband_onset_eV": null, "reflectance_percent": {"450 nm": 58, "550 nm": 58, "633 nm": 58, "650 nm": 58}, "permittivity_at_633_nm": {"ε1": 16, "ε2": 35}, "interband_ε2": {"0.5 eV": 34, "0.75 eV": 20, "1 eV": 16, "1.25 eV": 17, "1.5 eV": 20, "2 eV": 35, "3 eV": 28, "5 eV": 16}, "colour_CIELAB": {"L*": 81, "a*": 0, "b*": 0, "C*": 0}, "sunlight_absorbed_by_an_opaque_piece_percent": 42, "daylight_through_a_10_nm_film_percent": 12, "width_of_hyperbolic_range_eV": 0.0, "absorption_of_a_small_sphere_in_water_um2_per_um3": {"400 to 700 nm": 7.5, "700 to 1350 nm": 4.2}, "mean_interband_ε2_from_800_to_2500_nm": 19}, "structure": {"cell": {"a": 3.182, "c": 13.005}, "sites": [["Ta", "1a", 0, 0, 0], ["Ta", "2g", 0, 0, 0.2422], ["Ta", "2h", 0.5, 0.5, 0.3794], ["Tc", "1b", 0, 0, 0.5], ["Tc", "2h", 0.5, 0.5, 0.122]], "relaxed_in": "r²SCAN", "starting_structure": "a calculated one from the Alexandria database"}, "ground_state": {"method": "r²SCAN", "program": "our DFT code", "energy_above_hull_meV_per_atom": 0, "magnetic_order": "none"}, "repeats": [{"of": "a metal's optical spectrum", "report": ["Where the record gives no value, any figure that this repeat has for it isn't a value either.", "Optical spectrum by independent particles, in VASP with r²SCAN, on the structure that r²SCAN relaxed in our DFT code, without local fields or spin–orbit coupling. It takes from our DFT code what the highest bands add to ε₁. The free electrons' damping isn't calculated, but taken as 0.1 eV. VASP smears the transitions by 0.25 eV, against 0.1 in our DFT code, so more of the lowest ones' absorption can show at 0.5 eV.", "The free electrons' plasma energy is 5.19 eV (5.7 across c and 4.0 along c). The plasmon is given for light polarised across c, where the crystal conducts best. That polarisation's ε₁ first rises through zero at 1.08 eV, but with an ε₂ of 14 that is too damped to count as a plasmon. That polarisation has no plasmon up to 24 eV.", "The transitions between bands give a mean ε₂ of 42 at 0.5 eV, 18 at 1 eV, 33 at 2 eV, 28 at 3 eV and 16 at 5 eV. Up to 8 eV, it has a peak of 33 at 2.1 eV. For light polarised across c, their ε₂ is already over 1 at 0.3 eV, the lowest energy that is looked at, so no onset is given.", "At 633 nm (1.96 eV) the mean ε is 16 + 33i, which carries no surface plasmon at this wavelength, so that the quality −ε₁/ε₂ counts as 0, and a flat surface reflects 57%, as a mean over polarisations.", "It reflects 58% at 450 nm, 58% at 550 nm and 57% at 650 nm. In daylight that is a lightness L* of 81, with a* = 0 (red is positive and green negative) and b* = 0 (yellow is positive and blue negative), for a chroma of 0.", "An opaque piece absorbs 42% of sunlight (AM1.5G), and a free film 10 nm thick, with its ε averaged over directions, would pass 12% of daylight.", "A sphere of it in water, far smaller than the wavelength, has a cross-section for absorption, in μm² for each μm³, of 7.6 from 400 to 700 nm and 4.3 from 700 to 1350 nm, as means over photon energy. Between 0.5 and 5 eV its most prominent peak is at 1.06 eV, where it is 6.2 and ε is −1.1 + 14i for the polarisation that absorbs most. By 5 eV it has risen further, to 34. The sphere's plasmon needs ε₁ near −3.5 and a small ε₂.", "From 800 to 2500 nm the transitions between bands give a mean ε₂ of 22. Within that range their ε₂ is 42 at 0.5 eV, 22 at 0.75 eV, 18 at 1 eV, 18 at 1.25 eV and 22 at 1.5 eV.", "From 3.01 eV to 3.38 eV, ε₁ is negative for one polarisation and positive for another, and that is the widest of several such stretches. But to count as hyperbolic it has to be larger in size than ε₂ in both, and no such range is 0.05 eV wide. Within that stretch it comes nearest at 3.19 eV, where ε is −1.4 + 26i across c and 1.5 + 26i along c.", "These values are from the mean of the spectra on several k-meshes, whose plasma energies are 5.1, 5.2 and 5.2 eV."]}], "notes_on_the_results": {"notes": ["The free electrons' plasma energy is 5.27 eV (5.7 across c and 4.2 along c). The plasmon is given for light polarised across c, where the crystal conducts best. That polarisation's ε₁ first rises through zero at 1.06 eV, but with an ε₂ of 13 that is too damped to count as a plasmon. The lowest zero that is sharp, or has little loss, is the plasmon at 15.35 eV.", "Up to 8 eV, the mean ε₂ of the transitions between bands has a local peak of 35 at 2.0 eV. For light polarised across c, the ε₂ of the transitions between bands is already over 1 at 0.3 eV, the lowest energy that is looked at, so no onset is given. A clear window, in which it stays under 1 just above the plasmon, is looked for only where the plasmon lies under 5 eV.", "At 633 nm, depending on the polarisation, it reflects 59% across c and 57% along c, a contrast of 3 points by the unrounded values.", "Between 0.5 and 5 eV, a small sphere of it in water absorbs with its most prominent peak at 1.04 eV, where its cross-section for each volume is 6.5 μm² per μm³ and ε is −1.7 + 13i for the polarisation that absorbs most. By 5 eV that cross-section has risen further, to 34. The sphere's plasmon needs ε₁ near −3.5 and a small ε₂.", "From 2.94 eV to 3.40 eV, ε₁ is negative for one polarisation and positive for another, and that is the widest of several such stretches. But to count as hyperbolic it has to be larger in size than ε₂ in both, and no such range is 0.05 eV wide. Within that stretch it comes nearest at 3.16 eV, where ε is −1.5 + 26i across c and 1.5 + 26i along c."]}, "run_times": {"this_property": ["Our DFT code, r²SCAN single point with independent-particle optics (8 atoms, 484 k-points, 242-point k-mesh for the optics, 136 bands, k·p interpolation between the k-points): 80 s on 4 vCPUs (Intel Xeon)."]}}